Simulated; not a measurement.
{"step": "Ti(N(CH3)2)2Cl2* + H* → Ti(N(CH3)2)Cl2* + HN(CH3)2*", "face": "Ti₅Si₃(0001)", "about": "Part of a network of reactions for the thermal atomic layer deposition of Ti5Si3 on itself. The slab was cut from the crystal at rev-vdW-DF2's lattice (a = 7.444, c = 5.105 Å), and is 7.7 Å thick, with its lowest 53% of atoms held and Si and Ti outermost. In rev-vdW-DF2 it had the lowest surface energy of 13 endings of 3 low-index faces that aren't polar, each in its smallest cell, at chemical potentials midway between those of the film's equilibria with its two neighbouring solids. It's a magnet in rev-vdW-DF2, with up to 0.3 μB on an atom, and the learned potentials that proposed its structures take no spin. In rev-vdW-DF2's tests of this slab with Cl, CO and an adatom, a finer k-mesh than the energies' moved an energy of adsorption by up to 0.005 eV (0.2%), and more held layers by 0.08 eV (3.8%), where the percentages are of those energies' mean size. The moments lie in the slab's held underside, and the calculated crystal has none. They vary by a few μB a cell with the method and the k-mesh, at little cost in energy. r²SCAN+rVV10 would make the clean slab a stronger magnet, and 10 meV an atom lower than without spin, but that state isn't used.", "method": "Plane-wave PAW DFT in our DFT code. rev-vdW-DF2 made the structures and vibrations, from starts that learned potentials proposed, and r²SCAN+rVV10, optB88-vdW and RPBE are single points on those structures. optB88-vdW is close kin to rev-vdW-DF2, so their agreement shows little, and RPBE has no dispersion, so it binds large fragments too weakly. A star marks what is adsorbed. Each fragment is alone in its cell on a clean face, where a film that grows is crowded and rough. Energies are electronic, with no zero-point energy unless they say so. The slab is Ti54Si36, with its lowest 48 atoms held, in a cell of 1.44 nm² by 25 Å, with a dipole correction. Its k-mesh is 2×2 shifted for structures and 3×3 shifted for energies, which are extrapolated from a Gaussian smearing of 0.2 eV. Each energy had a search for lower electronic states. rev-vdW-DF2's also tested for a magnet, and the other methods have spin only where it found one. Wavenumbers are with the slab held still, so by the reduced mass the stretch of a bond to one of its atoms is too low, by up to about half where that atom is much the lighter. Reactants and products are each at their lowest found, and apart, from runs that aren't among those timed here. For a metal complex that any cycle doses, a whole silane, H2, O2, O3 and N2O, that is only among the forms in which it lands from the gas. Atoms count as bonded within 1.22 times the sum of their covalent radii plus 0.1 Å, and hollows of different stacking aren't told apart.", "search": "The learned potential PET-MAD began 18 scans and 40 guesses with the bonds half made, and refined the lowest, which it also tried at 24 other places. Another learned potential climbed from 32 copies of the lowest tops. A second search began from a low pose of Ti(N(CH3)2)2Cl2* that DFT had relaxed. DFT tried 3 of the lowest paths, and a lower one may exist. Moves between sites and conformers are taken to be faster than the step. One calculator jumped between all these structures, which is the likely cause of any warning on its trajectory's energy.", "known_errors": ["Against 15 barriers of small molecules on Ru, Rh, Ir and NiAl, derived from measurements (three are those of functionals that match molecular beams, one of them RPBE), the mean absolute error was 0.41 eV (46% of the mean size) in rev-vdW-DF2, 0.50 (55%) in r²SCAN+rVV10, 0.35 (39%) in optB88-vdW and 0.16 (18%) in RPBE. On average rev-vdW-DF2 put the 7 from the gas 0.56 eV (77%) too low, the 5 splittings on the surface 0.29 eV (31%) too low and the 3 recombinations 0.28 eV (22%) too high. In rev-vdW-DF2, 29 differences between them of over 0.2 eV (0.87 on average) were 58% off, and 86% had the right sign. So rev-vdW-DF2 missed our pass mark (0.2 eV and 25%, with differences under 50% off and 85% right in sign). RPBE met it. Trends between faces are barely tested. No measured case had a halogen, a precursor or a large ligand, or was on Mo or a silicide.", "In all 26 whole reactions that were checked against tabulated enthalpies (of metal halides, carbonyls and RuO₄), all four methods put the way from the gaseous precursor to the film too far uphill, by a mean 1.6 to 1.9 eV a molecule (47% to 57% of the mean size). Their spread doesn't show this error, and how it's shared among the steps is unknown.", "A random 162 steps were searched again on PET-MAD alone, about three times as hard and from another seed. In rev-vdW-DF2 its top was over 0.1 eV lower (about 14% of a typical barrier) in 24, and that much higher in 11. Only 10 of the lower ones were converged saddles that lead to the products, and those were at most 0.5 eV lower.", "As a test of the program alone, VASP made r²SCAN+rVV10 single points on the same structures for 1099 steps of smaller fragments without spin. Its barriers differed from our DFT code's by a mean 0.004 eV (0.6% of their mean size), and by at most 0.03."], "outcome": "The top is a saddle that was converged on DFT's forces, with a negative curvature along its mode. DFT relaxations from its two sides gave the structures before and after it. Those could stop at 0.05 eV/Å, so either may be a shelf and no true minimum.", "top_above_the_reactants_eV": {"rev-vdW-DF2": 2.04, "r²SCAN+rVV10": 2.25, "optB88-vdW": 2.16, "RPBE": 2.03, "range": "0.22 eV, 10% of their mean size (0.21 eV without RPBE)"}, "reaction_energy_eV": {"rev-vdW-DF2": 0.63, "r²SCAN+rVV10": 0.75, "optB88-vdW": 0.71, "RPBE": 0.27, "range": "0.48 eV, 81% of their mean size (0.12 eV without RPBE)", "signs": "agree"}, "rates": {"about": "By transition-state theory, at kT/h over the highest in free energy of the top and the two sides, with no tunnelling, diffusion or count of equivalent paths. Where two fragments meet, a constant is per site, and is to be multiplied by both coverages. The adsorbate's atoms vibrate harmonically on a rigid slab, with imaginary modes and those under 50 cm⁻¹ raised to that, which understates the entropy of what is loosely bound.", "°C": [200, 300, 400], "forward": {"rev-vdW-DF2_zero_point_change_to_the_top_eV": -0.11, "rev-vdW-DF2_prefactor_over_the_top_at_300_°C_per_s": "4.6e+13", "log10_rate_constant_per_s": {"rev-vdW-DF2": [-6.9, -3.2, -0.7], "r²SCAN+rVV10": [-9.2, -5.2, -2.3], "optB88-vdW": [-8.2, -4.3, -1.6], "RPBE": [-6.9, -3.2, -0.6], "range": [2.3, 2.0, 1.7], "range_without_RPBE": [2.3, 2.0, 1.6]}}, "backward": {"rev-vdW-DF2_zero_point_change_to_the_top_eV": -0.23, "rev-vdW-DF2_prefactor_over_the_top_at_300_°C_per_s": "2.0e+12", "log10_rate_constant_per_s": {"rev-vdW-DF2": [-0.3, 1.9, 3.5], "r²SCAN+rVV10": [-1.3, 1.1, 2.8], "optB88-vdW": [-0.7, 1.6, 3.2], "RPBE": [-4.1, -1.2, 0.9], "range": [3.8, 3.1, 2.6], "range_without_RPBE": [1.0, 0.8, 0.7]}}}, "in_rev-vdW-DF2": {"apart": {"Ti(N(CH3)2)2Cl2*": "Ti to 3 Ti; N to 1 Ti (×2); Cl to 1 Ti", "H*": "H to 3 Ti", "Ti(N(CH3)2)Cl2*": "Ti to 3 Si and 4 Ti; N to 1 Ti; Cl to 1 Ti (×2)", "HN(CH3)2*": "N to 1 Ti"}, "along_the_path": {"before": {"eV_against_the_top_on_the_structures_mesh": -1.66, "parting_Ti1–N15_Å": 2.16, "forming_N15–H22_Å": 2.87, "bonded": "Ti to 2 Si and 3 Ti; C to 1 Ti; H to 1 Ti; N to 1 Ti (×2); Cl to 1 Ti; H to 3 Ti"}, "top": {"eV_against_the_top_on_the_structures_mesh": 0.0, "parting_Ti1–N15_Å": 3.65, "forming_N15–H22_Å": 1.31, "bonded": "Ti to 3 Si and 4 Ti; C to 1 Ti; H to 1 Ti (×2); N to 1 Ti (×2); Cl to 1 Ti"}, "after": {"eV_against_the_top_on_the_structures_mesh": -0.31, "parting_Ti1–N15_Å": 4.14, "forming_N15–H22_Å": 1.04, "bonded": "Ti to 3 Si and 3 Ti; C to 1 Ti; H to 1 Ti; N to 1 Ti (×2); Cl to 1 Ti"}}, "at_the_top": {"bonds_to_the_slab_Å": {"Ti1–Si(s)": [2.71, 2.76, 3.14], "Ti1–Ti(s)": [2.83, 2.97, 3.29, 3.38], "C2–Ti(s)": [2.52], "H5–Ti(s)": [2.09], "N6–Ti(s)": [2.07], "N15–Ti(s)": [2.06], "Cl20–Ti(s)": [2.42], "H22–Ti(s)": [1.94]}, "own_bonds_Å": {"C2–H5": 1.17, "Ti1–N6": 2.12, "C2–N6": 1.45, "N6–C7": 1.47, "C11–N15": 1.47, "N15–C16": 1.47, "Ti1–Cl20": 2.48, "Ti1–Cl21": 2.31, "N15–H22": 1.31}, "bader_charge_e": -0.78, "bader_charges_e": {"Ti1": 1.51, "C2": 0.28, "N6": -1.16, "C7": 0.3, "C11": 0.3, "N15": -1.01, "C16": 0.29, "Cl20": -0.67, "Cl21": -0.63}, "work_function_eV": {"clean": 4.54, "with_it": 4.19}, "d_band_centre_of_the_bonded_atoms_when_clean_eV": 1.02, "moment_of_the_cell_μB": {"clean": 2.07, "with_it": 2.47}, "largest_move_of_a_slab_atom_Å": 0.42, "wavenumbers_cm-1": "1146i 58 67 78 88 90 102 119 127 157 158 160 181 190 203 216 230 231 261 268 274 290 344 375 391 409 489 499 874 885 953 1004 1026 1066 1070 1096 1098 1111 1136 1173 1196 1298 1366 1374 1385 1395 1409 1411 1422 1425 1428 1431 1444 1453 2188 2888 2896 2898 2930 2949 2963 2985 2995 3000 3001 3020", "structure_Å": "Ti1 0.00 0.00 1.58; C2 1.33 -2.75 2.36; H3 2.07 -2.09 2.84; H4 1.15 -3.65 2.96; H5 1.88 -3.16 1.41; N6 0.10 -2.08 2.00; C7 -1.03 -2.49 2.86; H8 -0.84 -2.17 3.90; H9 -1.95 -2.02 2.50; H10 -1.16 -3.58 2.82; C11 0.99 3.69 2.89; H12 1.39 4.62 3.33; H13 0.63 3.03 3.70; H14 0.13 3.92 2.24; N15 2.03 2.98 2.13; C16 3.20 2.74 3.00; H17 3.69 3.69 3.27; H18 2.85 2.23 3.91; H19 3.93 2.09 2.50; Cl20 -2.02 1.19 2.39; Cl21 0.99 0.28 3.66; H22 2.29 3.88 1.22; Ti(s) -0.01 0.31 -1.23; Ti(s) 2.15 2.23 0.21; Ti(s) 0.49 -2.46 0.00; Ti(s) -2.62 1.26 0.05; Si(s) 2.13 -0.46 -0.03; Si(s) -1.82 -1.14 -0.16; Si(s) -0.35 2.59 -0.17"}}, "doubts": ["Some of these results are doubtful; see the notes after them."], "notes_on_the_results": {"doubts": ["Ti(N(CH3)2)2Cl2* has no spin in r²SCAN+rVV10, which would make the slab a stronger magnet. Its energy includes rev-vdW-DF2's change with spin less the clean slab's, of 0.00 eV.", "H* has no spin in r²SCAN+rVV10, which would make the slab a stronger magnet. Its energy includes rev-vdW-DF2's change with spin less the clean slab's, of -0.03 eV.", "H* had the program's warning on its electronic state: changed order, unconfirmed state.", "Ti(N(CH3)2)Cl2* has no spin in r²SCAN+rVV10, which would make the slab a stronger magnet. Its energy includes rev-vdW-DF2's change with spin less the clean slab's, of -0.04 eV.", "Ti(N(CH3)2)Cl2* had the program's warning on its electronic state: unconfirmed state.", "HN(CH3)2* has no spin in r²SCAN+rVV10, which would make the slab a stronger magnet. Its energy includes rev-vdW-DF2's change with spin less the clean slab's, of -0.02 eV.", "HN(CH3)2* had the program's warning on its electronic state: unconfirmed state.", "The top has no spin in r²SCAN+rVV10, which would make the slab a stronger magnet. Its energy includes rev-vdW-DF2's change with spin less the clean slab's, of -0.02 eV.", "The top had the program's warning on its electronic state: unconfirmed state."]}, "run_times": ["a search for a fragment's poses with the learned potential PET-MAD (111 atoms): 1,988 s on 16 vCPUs (AMD EPYC).", "a search for a step's saddles with the learned potential PET-MAD, 2 runs (112 atoms): 2,662 to 3,289 s each on 16 vCPUs (AMD EPYC, Intel Xeon).", "rev-vdW-DF2 search for a saddle and its ends in our DFT code, with the learned potential PET-MAD choosing the steps, 3 runs (112 atoms): 1,640 to 8,906 s each on 16 vCPUs (AMD EPYC, Intel Xeon).", "rev-vdW-DF2 relaxation of a slab in our DFT code (90 atoms): 360 s on 16 vCPUs (AMD EPYC).", "rev-vdW-DF2 single point on a slab in our DFT code, with a search for lower electronic states, 4 runs (90 to 112 atoms): 38 to 9,352 s each on 16 vCPUs (AMD EPYC, Intel Xeon).", "r²SCAN+rVV10 single point on a slab in our DFT code, with a search for lower electronic states, 2 runs (90 to 112 atoms): 334 to 448 s each on 16 vCPUs (AMD EPYC, Intel Xeon).", "optB88-vdW single point on a slab in our DFT code, with a search for lower electronic states (90 atoms): 889 s on 16 vCPUs (AMD EPYC).", "RPBE single point on a slab in our DFT code, with a search for lower electronic states (90 atoms): 1,175 s on 16 vCPUs (AMD EPYC).", "searches for saddles and their ends with a learned potential, and not DFT (112 atoms): 24 s on one shared H100.", "rev-vdW-DF2 single point on a slab in our DFT code, with a search for lower electronic states (112 atoms): 673 s on 32 vCPUs (AMD EPYC).", "optB88-vdW single point on a slab in our DFT code, with a search for lower electronic states (112 atoms): 559 s on 32 vCPUs (AMD EPYC).", "RPBE single point on a slab in our DFT code, with a search for lower electronic states (112 atoms): 1,168 s on 32 vCPUs (AMD EPYC).", "rev-vdW-DF2 force constants of an adsorbate by finite differences in our DFT code, 4 runs (112 atoms): 1,248 to 3,225 s each on 16 vCPUs (AMD EPYC, Intel Xeon)."]}